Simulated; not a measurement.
{"formula": "EuPO4", "space_group": "P2_1/c", "property": "the elastic constants, and the bulk, shear and Young's moduli", "method": {"name": "small strains, starting from the crystal as relaxed in r²SCAN+rVV10", "program": "our DFT code", "run_in": "r²SCAN+rVV10", "as_run": ["Our DFT code strained the relaxed crystal, in r²SCAN+rVV10."], "in_general": "The cell is strained slightly along each independent direction, its atoms are relaxed, and the elastic constants are read from the stresses, in the ground state's own method and magnetic order. The moduli are Hill's means for a dense polycrystal at 0 K. They say how a perfect crystal gives at first, and nothing of when it yields or breaks. Our DFT code, VASP or ABINIT gives the forces and stresses, and our own scripts fit the constants to them. Outside our DFT code they also relax the atoms, and they correct VASP's stress for its cutoff."}, "notes": ["Our DFT code strained the relaxed crystal, in r²SCAN+rVV10."], "caution": "Some of these results are doubtful; see the notes after them.", "values": {"bulk_modulus_in_GPa": null, "shear_modulus_in_GPa": null, "Young's_modulus_in_GPa": null}, "structure": {"cell": {"a": 6.342, "b": 6.877, "c": 8.031, "beta": 126.56}, "sites": [["Eu", "4e", 0.1808, 0.159, 0.2775], ["P", "4e", 0.3115, 0.6636, 0.1972], ["O", "4e", 0.1197, 0.6625, 0.617], ["O", "4e", 0.1905, 0.5055, 0.2517], ["O", "4e", 0.3383, 0.6048, 0.026], ["O", "4e", 0.4056, 0.2135, 0.1209]], "relaxed_in": "r²SCAN+rVV10", "starting_structure": "a measured one from the Crystallography Open Database"}, "notes_on_the_results": {"notes": ["Stiffness: no reliable result. A strained cell lies 1.9 meV per atom higher than it would if its stress were linear in the strain, so the stresses give no reliable elastic constants. That can happen where a strain lets an open shell's orbitals or spins settle into another state, or where the crystal is near an instability.", "A linear fit to the stresses all the same gives, in GPa, C₁₁ = 259, C₁₂ = 66.6, C₁₃ = 71.7, C₂₂ = 237, C₂₃ = 70.7, C₃₃ = 209, C₄₄ = 60.7, C₅₅ = 53.6, C₆₆ = 53.6, C₁₅ = 1.9, C₂₅ = −19.7, C₃₅ = −17.3, C₄₆ = −11.5 (atoms relaxed under strains of about 1%, x along a and y in the plane of a and b). Hill's mean of those gives a bulk modulus of 123 GPa and a shear modulus of 64.1 GPa. These numbers may be far off, and don't count as results."]}, "run_times": {"this_calculation": ["Our DFT code, r²SCAN+rVV10 relaxation in a fixed cell for the elastic constants, 9 runs (24 atoms, 8×8×8 k-mesh, spin-polarised): from 6.4 min (1 step) to 67 min (9 steps) on 16 vCPUs, summing to 3.5 h.", "Our DFT code, r²SCAN+rVV10 single point for the elastic constants (24 atoms, 8×8×8 k-mesh, spin-polarised): 2.7 min on 16 vCPUs (AMD EPYC).", "Together these used 56 vCPU-hours."]}}